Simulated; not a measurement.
{"material": "amorphous Fe₅₅B₂₀Co₂₀Y₅", "nominal_atomic_percent": {"B": 20.0, "Co": 20.0, "Fe": 55.0, "Y": 5.0}, "how_its_cells_were_made": "The learned potential PET-OMat-S 1.0 cooled 4 melts of about 100 atoms (starting temperature 2700 to 2800 K) at 75 to 77 K/ps, with its pressure corrected to DFT's, to 45% of their starting temperature, and then to 300 K in a few ps. VASP, in r²SCAN at one k-point, with collinear spin from a ferromagnetic start, then relaxed each glass's atoms and volume at 0 K. So fast a quench leaves more disorder than a real glass has, and the composition may really crystallise or unmix.", "cell": "Number 4 of 4. One cell's values scatter about the glass's.", "atoms_in_the_cell": {"B": 21, "Co": 20, "Fe": 56, "Y": 5}, "structure": {"method": "A learned potential's quench, relaxed in r²SCAN by VASP.", "cubic_cell_side_angstrom": 10.438, "positions_angstrom": {"B": [[8.08, 3.85, 10.22], [1.29, 3.02, 7.37], [6.93, 1.35, 7.41], [3.95, 0.9, 6.54], [0.7, 7.55, 3.26], [4.12, 3.27, 9.42], [2.76, 5.94, 8.08], [10.01, 3.25, 7.04], [2.17, 5.64, 5.9], [3.13, 10.0, 0.79], [6.73, 2.39, 5.97], [1.67, 0.59, 4.52], [0.54, 8.82, 6.28], [3.31, 4.79, 2.46], [10.03, 8.14, 9.8], [10.08, 10.22, 7.06], [3.37, 6.18, 9.71], [5.93, 7.95, 3.37], [9.33, 5.1, 4.71], [7.46, 9.93, 10.17], [1.66, 2.26, 1.74]], "Co": [[8.92, 1.5, 7.78], [4.91, 0.07, 8.16], [9.51, 3.73, 8.89], [1.38, 4.05, 2.59], [2.21, 1.26, 0.12], [5.71, 6.16, 4.36], [0.99, 9.51, 0.3], [5.57, 6.83, 10.13], [9.18, 3.52, 3.16], [5.84, 0.43, 5.97], [9.68, 4.52, 1.03], [4.3, 5.04, 0.58], [0.38, 6.64, 5.21], [2.35, 0.48, 2.42], [5.44, 4.22, 6.03], [7.42, 5.6, 8.9], [2.06, 6.19, 1.33], [7.21, 9.87, 8.07], [0.84, 9.03, 8.3], [9.03, 5.0, 6.63]], "Fe": [[8.85, 2.74, 5.35], [4.59, 9.43, 2.25], [6.35, 10.03, 3.76], [3.49, 4.51, 4.66], [4.08, 9.11, 6.45], [4.81, 2.29, 4.98], [10.24, 10.08, 4.95], [2.34, 8.44, 2.29], [4.69, 1.33, 10.28], [3.81, 7.76, 8.42], [7.37, 3.57, 7.62], [7.27, 4.36, 4.64], [2.02, 7.53, 6.78], [5.23, 3.97, 3.0], [2.32, 6.3, 3.82], [2.57, 2.18, 5.77], [0.28, 9.74, 2.66], [8.12, 0.2, 5.75], [0.39, 1.93, 3.57], [2.96, 1.86, 8.26], [9.29, 9.97, 9.14], [4.5, 6.71, 2.3], [0.32, 1.58, 6.09], [6.81, 6.0, 6.53], [0.79, 5.26, 7.47], [4.95, 1.45, 2.51], [3.73, 0.12, 4.47], [0.82, 4.05, 5.21], [5.16, 2.5, 7.69], [1.45, 7.08, 9.4], [2.89, 9.88, 9.15], [8.94, 9.23, 1.1], [1.8, 8.8, 4.6], [0.73, 1.18, 8.57], [6.55, 8.43, 1.44], [7.84, 7.89, 9.84], [2.9, 2.53, 3.48], [6.93, 2.0, 3.89], [10.27, 5.68, 3.04], [4.9, 5.22, 8.39], [5.44, 9.37, 10.06], [3.62, 2.97, 1.21], [10.39, 7.3, 1.28], [6.86, 0.43, 1.48], [8.72, 0.64, 3.25], [6.07, 7.76, 7.99], [3.06, 4.08, 7.15], [7.05, 1.5, 9.53], [6.02, 3.76, 10.02], [9.63, 5.98, 9.62], [3.52, 7.96, 0.38], [2.02, 10.33, 6.62], [6.26, 8.39, 5.66], [4.07, 8.02, 4.32], [7.04, 2.84, 1.53], [4.21, 6.42, 6.28]], "Y": [[1.63, 4.06, 9.93], [8.55, 7.92, 3.9], [9.72, 1.68, 0.68], [8.99, 7.68, 7.28], [7.35, 5.7, 1.66]]}}, "density": {"method": "The volume that VASP's r²SCAN gave after the learned potential's quench.", "known_error": "Against 31 measured amorphous metals it was 3% high on average, and its root-mean-square error in a change was 9%.", "g_per_cm3": 7.27}}